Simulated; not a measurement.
{"formula": "PtSnSe", "space_group": "P2_13", "property": "band gap under pressure", "method": {"name": "r²SCAN, from cells of slightly less and more volume with the shape and atoms relaxed, at 0 K", "program": "dft", "known_error": "In our tests of r²SCAN on nine mostly stiff crystals without moments, the gap's dE/d ln V was on average 1.0 eV from the measured one and its dE/dP 7 meV per GPa, though a soft crystal's error per GPa can be many times that."}, "notes": ["The slopes leave out spin–orbit coupling, which can change them."], "values": {"gap_slope_with_pressure_meV_per_GPa": 10.2, "gap_slope_with_log_volume_eV": -1.19, "least_direct_gap_slope_with_log_volume_eV": -1.39, "hydrostatic_bulk_modulus_GPa": 116}, "structure": {"cell": {"a": 6.319}, "sites": [["Pt", "4a", 0.003, 0.003, 0.003], ["Sn", "4a", 0.378, 0.378, 0.378], ["Se", "4a", 0.6221, 0.6221, 0.6221]], "relaxed_in": "r²SCAN", "starting_structure": "a calculated one from the Materials Project"}, "ground_state": {"method": "r²SCAN", "program": "dft", "energy_above_hull_meV_per_atom": 7, "band_gap_eV": 0.6, "band_gap_with_spin_orbit_eV": 0.6, "magnetic_order": "none"}, "notes_on_the_results": {"notes": ["With 2% less and more volume (steps of 0.02 in ln V), and the shape and atoms relaxed, the pressure changes by +2.45 and −2.20 GPa, which is a bulk modulus of 116 GPa.", "The r²SCAN gap changes by +24 meV when squeezed and by −23 meV when stretched, so dE/d ln V is −1.19 eV and dE/dP is 10.2 meV per GPa.", "The least direct gap changes by +29 meV when squeezed and by −27 meV when stretched, so its dE/d ln V is −1.39 eV and its dE/dP is 12.0 meV per GPa.", "The remaining notes are on the crystal's structure and ground state.", "The crystal lies 7 meV per atom above another structure of this formula, one built by analogy with a form of PtGeSe, in space group Pca2_1.", "At its size, the gap in r²SCAN is typically 20 to 40% too narrow, by our tests, and can be under half the real one."]}, "run_times": {"this_property": ["r²SCAN relaxation in a fixed cell, 3 runs (12 atoms, 250 k-points): from 8 s (1 step) to 18 s (4 steps) on 16 vCPUs (AMD EPYC), summing to 40 s.", "r²SCAN single point with band energies, 3 runs (12 atoms, 5×5×5 k-mesh, bands at 33 k-points): 25 to 28 s each on 4 vCPUs (AMD EPYC), summing to 78 s.", "Together these used 16 vCPU-minutes."]}}